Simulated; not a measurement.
{"formula": "AgAu5", "space_group": "Cmmm", "property": "relaxed structure and formation energy", "method": {"name": "r²SCAN", "program": "dft", "known_error": "On alloys and other crystals with few anions or none in our tests, it missed measured formation enthalpies by 0.05 eV per atom and volumes by 1.5% on average. Its competing phases and elements may have used one too. Put on one zero, their energies agreed within 0.13 meV per atom in nine of ten, but about one magnetic run in fifty ended in another state."}, "notes": ["A learned potential took the relaxation's first steps, and DFT finished it. No distortion of lower symmetry was looked for, except any that an order of spins or orbitals brings, so the crystal may be unstable against one.", "The values with spin–orbit coupling rest on a further run, with no atom moved. All the others leave it out.", "The hull is built from a list of measured and predicted phases of these elements, in the same method. Most of those were relaxed by a learned potential and then loosely by DFT, which in a few left the potential's cell as it was.", "In our tests the cohesive energies of 22 transition metals missed by 0.4 eV per atom on average, and a compound carries its elements' errors in proportion.", "The states at the Fermi level are averaged over about 0.1 eV.", "A label such as Au1 counts that element's sites, in the structure's order.", "The formation energy is relative to fcc Ag and fcc Au."], "structure": {"cell": {"a": 4.081, "b": 12.5, "c": 4.109}, "sites": [["Ag", "2a", 0, 0, 0], ["Au", "2c", 0.5, 0, 0.5], ["Au", "4i", 0, 0.3344, 0], ["Au", "4j", 0, 0.1663, 0.5]], "relaxed_in": "r²SCAN", "before_relaxation": {"source": "a calculated one from the Alexandria database", "space_group": "Cmmm", "cell": {"a": 4.137, "b": 12.543, "c": 4.16}, "sites": [["Ag", "2a", 0, 0, 0], ["Au", "2c", 0.5, 0, 0.5], ["Au", "4i", 0, 0.3342, 0], ["Au", "4j", 0, 0.1665, 0.5]]}}, "values": {"formation_energy_eV_per_atom": -0.039, "energy_above_hull_meV_per_atom": 2, "cohesive_energy_eV_per_atom": 3.37, "band_gap_eV": 0.0, "states_at_fermi_level_per_eV_per_atom": 0.26, "unenhanced_sommerfeld_coefficient_mJ_per_K2_per_mol_of_atoms": 0.6, "density_g_per_cm3": 17.31, "volume_Å3_per_atom": 17.47, "magnetic_order": "none", "formation_energy_with_spin_orbit_eV_per_atom": -0.037, "band_gap_with_spin_orbit_eV": 0.0, "states_at_fermi_level_with_spin_orbit_per_eV_per_atom": 0.27, "dimensions_of_bonding": 3, "is_polar": false, "nearest_neighbours_Å": {"Ag–Au": 2.9, "Au–Au": 2.9}, "neighbours": {"Ag": "12 Au (4 at 2.90, 4 at 2.91 and 4 at 2.92 Å) [cuboctahedron]", "Au1": "4 Ag at 2.90 Å and 8 Au (4 at 2.91 and 4 at 2.92 Å) [cuboctahedron]", "Au2": "10 Au (4 at 2.90, 2 at 2.92 and 4 at 2.94 Å) and 2 Ag at 2.91 Å [cuboctahedron]", "Au3": "10 Au at 2.90 to 2.94 Å and 2 Ag at 2.92 Å [cuboctahedron]"}, "lowest_mixture_of_other_formulas": [{"formula": "AgAu8", "space_group": "I4/mmm", "share_of_atoms": 0.6, "formation_energy_eV_per_atom": -0.028, "structure_is_from": "Alexandria"}, {"formula": "AgAu3", "space_group": "Pm-3m", "share_of_atoms": 0.4, "formation_energy_eV_per_atom": -0.06, "structure_is_from": "the Materials Project"}], "energy_above_that_mixture_meV_per_atom": 2}, "notes_on_the_results": {"notes": ["Another structure of this formula, one from Alexandria in space group Cm, lies 14 meV per atom above the crystal.", "No lower state came from starting with parallel spins."]}, "run_times": {"relaxation_and_ground_state": ["The learned potential PET-MAD, first guess at the structure, which DFT may not use (6 atoms): 11 s on 4 vCPUs (AMD EPYC).", "r²SCAN single point, 5 runs (6 atoms): from 6 s (120 k-points, spin-polarised) to 16 s (288 k-points, spin-polarised, light settings) on 4 vCPUs (AMD EPYC), summing to 51 s.", "r²SCAN relaxation (6 atoms, 324 k-points, 7 steps): 17 s on 4 vCPUs (AMD EPYC).", "r²SCAN relaxation (6 atoms, 768 k-points, 5 steps): 9 s on 16 vCPUs (AMD EPYC).", "r²SCAN single point with band energies (6 atoms, 400 k-points, bands at 316 k-points): 8 s on 16 vCPUs (AMD EPYC).", "r²SCAN single point with density of states (6 atoms, 300 k-points, 2,400-point k-mesh for the density of states): 6 s on 16 vCPUs (AMD EPYC).", "r²SCAN+SOC single point with density of states (6 atoms, 300 k-points, 2,400-point k-mesh for the density of states): 22 s on 16 vCPUs (AMD EPYC).", "Together these used 17 vCPU-minutes."]}}